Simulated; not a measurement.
{"material": "VGe₂ on AlP(001)", "family": "metallic compounds on III–V and II–VI semiconductors", "design": {"semiconductor": "AlP", "face": "(001)", "contact": "VGe2"}, "name": "VGe₂ on AlP(001)", "semiconductor": "AlP", "semiconductor_face": "(001)", "contact": "VGe2", "contact_structure": "CrSi₂ type", "contact_space_group": "P6_222", "spin": "none, so any magnetic order is left out", "terminating_element": null, "segregated_element": null, "method": "Periodic cells of alternating semiconductor and contact, each with two interfaces and its own orientation of the contact, which takes the strain. The learned potential PET-MAD chose each cell's endings and arrangement. Our DFT code then relaxed all but the semiconductor's middle in r²SCAN (PAW, 480 eV). A barrier joins r²SCAN's Fermi level to the bulk's HSE06 band edges through the electrostatic potential in that middle, with spin–orbit coupling in the valence edge. It and the interface energy are means of the cell's two interfaces. The interface energy is against the bulk semiconductor and the strained contact, whose strain energy is the learned potential's, at the chemical potentials given, which are in the middle of any range that is left free, and against the pure element for any added atoms. That with no reservoir has each cell at the potentials that favour it least, of those that the two crystals allow. A relaxation has settled once its forces are under 0.12 eV/Å and the next step promises under 0.03 eV, or once they are under 0.35 eV/Å and two steps have gained under 0.03 eV.", "check_against_measurements": {"summary": "This method failed its comparison with measurements on such contacts. Against 47 published barriers of cleanly laid contacts on III–V crystals, nearly all pure metals and two on an antimony-covered face, it was 0.30 eV off (root mean square), and 0.19 eV too low on average. The difference between two contacts on one crystal was 0.22 eV off, which is worse than the 0.17 eV of predicting none, though the difference between two semiconductors under one metal did beat that. These compounds, the ordered alloys and interface energies are unchecked. So these values are this method's, and aren't known to be a real contact's.", "properties": {}}, "notes": ["every interface is clean and at 0 K; the search lets the outer 3 to 4 Å of each crystal mix, which for a reactive metal can take up most or all of the contact, as that may be only 11 Å thick", "the search is short and can miss the lowest arrangement, and the barriers have no image lowering or band bending", "the k-mesh is shifted to leave out the zone's centre, so states at a band's very edge aren't sampled; a negative barrier means that the Fermi level lies in the band, and its size is rough", "VASP supplied the band edges' small steps from the k-mesh to the true extrema, and the spin–orbit shift"], "caution": "Some of these results are doubtful; see the notes after them.", "electron_barrier_eV": 0.75, "hole_barrier_eV": 1.51, "hse06_band_gap_eV": 2.26, "interface_energy_J_per_m2": 1.2, "interface_energy_with_no_reservoir_J_per_m2": 1.65, "values_are": "means over the cells", "cells_without_a_result": 0, "barrier_standard_error_eV": 0.14, "barrier_standard_error_is": "from these cells' scatter", "chemical_potentials_against_the_elements_eV": {"Al": -0.75, "P": -0.75, "V": -0.19, "Ge": -0.1}, "cells": [{"contact_face": "(10-10)", "contact_strains_percent": [0.5, -5.0], "area_angstrom2": 89.8, "formula": "Al48Ge55P54V35", "electron_barrier_eV": 0.88, "hole_barrier_eV": 1.38, "interface_energy_J_per_m2": 1.14, "rough_electron_barriers_at_the_semiconductors_upper_and_lower_faces_from_the_field_in_its_middle_eV": [0.81, 0.95], "k_mesh": [4, 2, 1], "largest_force_eV_per_angstrom": 0.15, "relaxation_settled": true, "thickest_mixed_layer_angstrom": 0.0, "contact_atoms": 90, "contact_atoms_over_3.6_angstrom_from_the_semiconductors": 59, "structure_from_the_learned_potential": {"lattice_angstrom": [[7.738, 0.0, 0.0], [0.0, 11.608, 0.0], [1.035, 0.11, 37.872]], "species": ["Ge", "Ge", "Ge", "Ge", "Ge", "Ge", "V", "V", "V", "Ge", "Ge", "Ge", "Ge", "Ge", "Ge", "Ge", "V", "V", "V", "V", "V", "V", "Ge", "Ge", "V", "P", "P", "P", "P", "P", "P", "Al", "Al", "Al", "Al", "Al", "Al", "P", "P", "P", "P", "P", "P", "Al", "Al", "Al", "Al", "Al", "Al", "P", "P", "P", "P", "P", "P", "Al", "Al", "Al", "Al", "Al", "Al", "P", "P", "P", "P", "P", "P", "Al", "Al", "Al", "Al", "Al", "Al", "P", "P", "P", "P", "P", "P", "Al", "Al", "Al", "Al", "Al", "Al", "P", "P", "P", "P", "P", "P", "Al", "Al", "Al", "Al", "Al", "Al", "P", "P", "P", "P", "P", "P", "Al", "Al", "Al", "Al", "Al", "Al", "P", "P", "P", "P", "P", "P", "Al", "Al", "Al", "Al", "Al", "Al", "P", "P", "P", "P", "P", "P", "V", "Ge", "Ge", "V", "V", "V", "V", "V", "V", "Ge", "Ge", "Ge", "Ge", "Ge", "Ge", "Ge", "Ge", "V", "V", "V", "Ge", "Ge", "Ge", "Ge", "Ge", "Ge", "Ge", "Ge", "Ge", "V", "V", "V", "V", "V", "V", "Ge", "Ge", "Ge", "Ge", "Ge", "Ge", "Ge", "Ge", "Ge", "V", "V", "V", "Ge", "Ge", "Ge", "Ge", "Ge", "Ge", "Ge", "Ge", "Ge", "V", "V", "V", "V", "V", "V", "Ge", "Ge", "Ge"], "cartesian_positions_angstrom": [[3.402, 4.205, -14.577], [0.478, 3.542, -14.571], [6.013, 8.059, -14.593], [5.606, 11.295, -14.584], [3.067, 7.382, -14.575], [0.817, 0.363, -14.567], [1.937, 9.674, -14.186], [4.491, 1.958, -14.072], [7.121, 5.79, -14.073], [4.146, 9.482, -13.23], [7.467, 9.867, -13.227], [6.715, 1.606, -13.06], [4.903, 6.138, -13.058], [1.676, 5.558, -13.043], [2.204, 2.187, -13.031], [5.805, 3.869, -12.334], [3.18, 7.432, -11.919], [0.694, 0.313, -11.912], [3.434, 4.192, -11.898], [5.939, 8.354, -11.928], [0.439, 3.559, -11.9], [5.673, 10.997, -11.926], [0.53, 7.346, -11.713], [3.342, 0.388, -11.708], [1.936, 9.672, -11.614], [4.107, 9.346, -10.521], [7.499, 10.004, -10.52], [0.063, 5.45, -10.282], [3.811, 2.292, -10.282], [3.83, 5.83, -10.217], [0.042, 1.92, -10.22], [5.829, 5.759, -8.953], [5.782, 1.983, -8.954], [1.933, 9.673, -8.995], [1.921, 5.741, -8.859], [1.952, 1.996, -8.861], [5.807, 9.673, -8.835], [1.924, 7.757, -7.578], [1.944, 11.59, -7.577], [5.85, 7.702, -7.548], [5.758, 0.038, -7.55], [5.805, 3.871, -7.522], [1.935, 3.868, -7.428], [3.846, -0.002, -6.154], [3.886, 3.868, -6.138], [3.874, 7.739, -6.183], [-0.005, -0.0, -6.184], [-0.015, 3.87, -6.138], [0.025, 7.741, -6.153], [3.869, 1.935, -4.788], [3.869, 5.804, -4.788], [3.869, 9.673, -4.788], [0.0, 1.935, -4.788], [0.0, 5.804, -4.788], [0.0, 9.673, -4.788], [5.804, 9.673, -3.42], [5.804, 1.935, -3.42], [5.804, 5.804, -3.42], [1.935, 9.673, -3.42], [1.935, 1.935, -3.42], [1.935, 5.804, -3.42], [5.804, 11.608, -2.052], [5.804, 3.869, -2.052], [5.804, 7.738, -2.052], [1.935, 11.608, -2.052], [1.935, 3.869, -2.052], [1.935, 7.738, -2.052], [0.0, 7.738, -0.684], [0.0, 0.0, -0.684], [0.0, 3.869, -0.684], [3.869, 7.738, -0.684], [3.869, 0.0, -0.684], [3.869, 3.869, -0.684], [0.0, 9.673, 0.684], [0.0, 1.935, 0.684], [0.0, 5.804, 0.684], [3.869, 9.673, 0.684], [3.869, 1.935, 0.684], [3.869, 5.804, 0.684], [1.935, 5.804, 2.052], [1.935, 9.673, 2.052], [1.935, 1.935, 2.052], [5.804, 5.804, 2.052], [5.804, 9.673, 2.052], [5.804, 1.935, 2.052], [1.935, 7.738, 3.42], [1.935, 11.608, 3.42], [1.935, 3.869, 3.42], [5.804, 7.738, 3.42], [5.804, 11.608, 3.42], [5.804, 3.869, 3.42], [3.869, 3.869, 4.788], [3.869, 7.738, 4.788], [3.869, 0.0, 4.788], [7.738, 3.869, 4.788], [7.738, 7.738, 4.788], [7.738, 0.0, 4.788], [3.873, 5.81, 6.17], [3.846, 9.659, 6.164], [3.842, 1.95, 6.169], [7.762, 5.8, 6.152], [7.743, 9.664, 6.153], [7.761, 1.94, 6.158], [5.811, 2.018, 7.478], [5.801, 9.608, 7.494], [5.832, 5.816, 7.514], [1.916, 9.614, 7.555], [1.939, 5.808, 7.56], [1.922, 1.95, 7.586], [5.692, 0.025, 8.714], [5.869, 3.909, 8.904], [1.832, 11.561, 8.935], [5.913, 7.711, 8.92], [1.934, 3.89, 8.969], [1.928, 7.721, 8.984], [7.492, 11.588, 10.155], [3.858, 11.484, 10.174], [3.941, 7.551, 10.221], [3.936, 3.887, 10.262], [0.014, 4.074, 10.4], [0.039, 7.714, 10.483], [4.376, 9.528, 11.41], [7.536, 1.955, 11.496], [3.63, 1.83, 11.497], [7.478, 9.803, 11.712], [4.147, 5.74, 11.695], [0.208, 5.87, 12.028], [1.595, 0.581, 12.166], [3.111, 10.32, 13.164], [5.227, 0.87, 13.213], [5.558, 9.669, 13.455], [5.789, 6.136, 13.482], [2.651, 5.659, 13.526], [3.1, 2.292, 13.688], [0.132, 1.647, 13.762], [0.705, 10.196, 13.775], [1.689, 7.882, 13.804], [6.778, 3.932, 13.912], [4.086, 7.642, 14.524], [7.099, 8.075, 14.612], [1.394, 3.762, 14.637], [4.43, 4.25, 14.647], [2.06, 0.434, 14.9], [6.611, 11.388, 14.995], [5.559, 2.082, 15.586], [0.38, 5.921, 15.622], [2.976, 9.733, 15.642], [5.372, 9.42, 16.219], [0.238, 1.723, 16.368], [2.799, 5.581, 16.232], [5.695, 6.261, 16.194], [0.605, 10.099, 16.373], [3.169, 2.416, 16.296], [1.694, 7.826, 16.818], [4.262, 0.106, 16.828], [6.832, 3.999, 16.809], [6.643, 11.417, 17.734], [1.488, 3.684, 17.717], [4.078, 7.536, 17.686], [7.031, 8.156, 17.682], [1.893, 0.413, 17.762], [4.449, 4.306, 17.694], [0.391, 5.921, 18.31], [2.98, 9.767, 18.333], [5.557, 2.065, 18.314], [0.597, 10.087, 19.094], [3.179, 2.354, 19.068], [5.754, 6.212, 19.031], [5.365, 9.485, 19.047], [0.19, 1.747, 19.095], [2.771, 5.619, 19.048], [1.683, 7.844, 19.725], [4.266, 0.114, 19.719], [6.841, 3.988, 19.724], [6.621, 11.42, 20.497], [1.476, 3.679, 20.486], [4.058, 7.533, 20.472], [7.057, 8.146, 20.481], [1.903, 0.424, 20.498], [4.478, 4.3, 20.485], [2.977, 9.778, 21.074], [5.554, 2.063, 21.118], [0.39, 5.903, 21.112], [0.201, 1.725, 21.835], [2.779, 5.579, 21.837], [5.366, 9.449, 21.814], [0.583, 10.12, 21.826], [3.168, 2.389, 21.843], [5.745, 6.242, 21.823], [1.7, 7.827, 22.561], [4.252, 0.134, 22.56], [6.845, 3.985, 22.603]]}, "structure_relaxed_in_r2scan": {"lattice_angstrom": [[7.738, 0.0, 0.0], [0.0, 11.608, 0.0], [1.024, 0.061, 37.922]], "species": ["Ge", "Ge", "Ge", "Ge", "Ge", "Ge", "V", "V", "V", "Ge", "Ge", "Ge", "Ge", "Ge", "Ge", "Ge", "V", "V", "V", "V", "V", "V", "Ge", "Ge", "V", "P", "P", "P", "P", "P", "P", "Al", "Al", "Al", "Al", "Al", "Al", "P", "P", "P", "P", "P", "P", "Al", "Al", "Al", "Al", "Al", "Al", "P", "P", "P", "P", "P", "P", "Al", "Al", "Al", "Al", "Al", "Al", "P", "P", "P", "P", "P", "P", "Al", "Al", "Al", "Al", "Al", "Al", "P", "P", "P", "P", "P", "P", "Al", "Al", "Al", "Al", "Al", "Al", "P", "P", "P", "P", "P", "P", "Al", "Al", "Al", "Al", "Al", "Al", "P", "P", "P", "P", "P", "P", "Al", "Al", "Al", "Al", "Al", "Al", "P", "P", "P", "P", "P", "P", "Al", "Al", "Al", "Al", "Al", "Al", "P", "P", "P", "P", "P", "P", "V", "Ge", "Ge", "V", "V", "V", "V", "V", "V", "Ge", "Ge", "Ge", "Ge", "Ge", "Ge", "Ge", "Ge", "V", "V", "V", "Ge", "Ge", "Ge", "Ge", "Ge", "Ge", "Ge", "Ge", "Ge", "V", "V", "V", "V", "V", "V", "Ge", "Ge", "Ge", "Ge", "Ge", "Ge", "Ge", "Ge", "Ge", "V", "V", "V", "Ge", "Ge", "Ge", "Ge", "Ge", "Ge", "Ge", "Ge", "Ge", "V", "V", "V", "V", "V", "V", "Ge", "Ge", "Ge"], "cartesian_positions_angstrom": [[3.387, 4.234, -14.568], [0.483, 3.504, -14.565], [5.982, 8.059, -14.604], [5.629, 11.283, -14.599], [3.053, 7.375, -14.574], [0.822, 0.359, -14.564], [1.937, 9.668, -14.224], [4.474, 1.969, -14.136], [7.135, 5.766, -14.132], [4.15, 9.532, -13.246], [7.46, 9.81, -13.245], [6.721, 1.612, -13.098], [4.89, 6.126, -13.098], [1.671, 5.585, -13.055], [2.201, 2.153, -13.053], [5.806, 3.871, -12.478], [3.223, 7.452, -11.918], [0.647, 0.284, -11.911], [3.408, 4.179, -11.891], [5.881, 8.317, -11.942], [0.463, 3.562, -11.888], [5.729, 11.024, -11.942], [0.501, 7.398, -11.753], [3.372, 0.34, -11.75], [1.936, 9.672, -11.636], [4.136, 9.394, -10.513], [7.475, 9.949, -10.512], [0.037, 5.483, -10.297], [3.835, 2.259, -10.297], [3.815, 5.813, -10.216], [0.057, 1.926, -10.214], [5.82, 5.766, -8.943], [5.79, 1.973, -8.943], [1.937, 9.674, -9.034], [1.891, 5.748, -8.852], [1.981, 1.993, -8.851], [5.805, 9.672, -8.832], [1.922, 7.77, -7.588], [1.95, 11.577, -7.589], [5.84, 7.704, -7.538], [5.77, 0.034, -7.539], [5.804, 3.869, -7.524], [1.936, 3.87, -7.434], [3.851, -0.003, -6.159], [3.887, 3.87, -6.139], [3.869, 7.739, -6.187], [0.002, -0.0, -6.188], [-0.016, 3.869, -6.139], [0.02, 7.742, -6.159], [3.869, 1.935, -4.788], [3.869, 5.804, -4.788], [3.869, 9.673, -4.788], [0.0, 1.935, -4.788], [0.0, 5.804, -4.788], [0.0, 9.673, -4.788], [5.804, 9.673, -3.42], [5.804, 1.935, -3.42], [5.804, 5.804, -3.42], [1.935, 9.673, -3.42], [1.935, 1.935, -3.42], [1.935, 5.804, -3.42], [5.804, 11.608, -2.052], [5.804, 3.869, -2.052], [5.804, 7.738, -2.052], [1.935, 11.608, -2.052], [1.935, 3.869, -2.052], [1.935, 7.738, -2.052], [0.0, 7.738, -0.684], [0.0, 0.0, -0.684], [0.0, 3.869, -0.684], [3.869, 7.738, -0.684], [3.869, 0.0, -0.684], [3.869, 3.869, -0.684], [0.0, 9.673, 0.684], [0.0, 1.935, 0.684], [0.0, 5.804, 0.684], [3.869, 9.673, 0.684], [3.869, 1.935, 0.684], [3.869, 5.804, 0.684], [1.935, 5.804, 2.052], [1.935, 9.673, 2.052], [1.935, 1.935, 2.052], [5.804, 5.804, 2.052], [5.804, 9.673, 2.052], [5.804, 1.935, 2.052], [1.935, 7.738, 3.42], [1.935, 11.608, 3.42], [1.935, 3.869, 3.42], [5.804, 7.738, 3.42], [5.804, 11.608, 3.42], [5.804, 3.869, 3.42], [3.869, 3.869, 4.788], [3.869, 7.738, 4.788], [3.869, 0.0, 4.788], [7.738, 3.869, 4.788], [7.738, 7.738, 4.788], [7.738, 0.0, 4.788], [3.88, 5.816, 6.17], [3.846, 9.663, 6.168], [3.846, 1.952, 6.163], [7.75, 5.809, 6.157], [7.755, 9.667, 6.153], [7.773, 1.945, 6.15], [5.821, 2.053, 7.46], [5.81, 9.611, 7.49], [5.824, 5.844, 7.541], [1.92, 9.639, 7.572], [1.94, 5.827, 7.544], [1.931, 1.972, 7.585], [5.72, 0.047, 8.672], [5.87, 3.925, 8.912], [1.866, 11.598, 8.942], [5.878, 7.748, 8.956], [1.947, 3.92, 8.945], [1.911, 7.73, 8.974], [7.506, 11.627, 10.104], [3.92, 11.542, 10.14], [3.889, 7.645, 10.266], [3.926, 3.916, 10.26], [0.035, 4.093, 10.371], [0.032, 7.722, 10.476], [4.285, 9.647, 11.461], [7.684, 1.984, 11.476], [3.668, 1.861, 11.464], [7.586, 9.844, 11.671], [4.132, 5.788, 11.671], [0.198, 5.858, 12.007], [1.619, 0.422, 11.992], [3.248, 10.664, 13.362], [5.296, 0.867, 13.232], [5.612, 9.691, 13.436], [5.804, 6.054, 13.437], [2.603, 5.634, 13.494], [3.063, 2.014, 13.697], [0.147, 1.526, 13.731], [0.688, 10.16, 13.786], [1.702, 7.862, 13.99], [6.791, 3.852, 14.025], [4.098, 7.576, 14.502], [7.067, 8.007, 14.59], [1.426, 3.645, 14.583], [4.384, 4.156, 14.494], [1.96, 0.366, 15.105], [6.571, 11.322, 15.055], [5.55, 2.032, 15.581], [0.403, 5.839, 15.597], [2.952, 9.65, 15.658], [5.356, 9.336, 16.239], [0.2, 1.697, 16.398], [2.827, 5.494, 16.206], [5.683, 6.198, 16.176], [0.56, 9.993, 16.398], [3.169, 2.395, 16.299], [1.697, 7.739, 16.827], [4.246, 0.05, 16.888], [6.804, 3.955, 16.814], [6.61, 11.363, 17.782], [1.455, 3.642, 17.748], [4.065, 7.478, 17.705], [7.029, 8.068, 17.7], [1.878, 0.355, 17.796], [4.445, 4.237, 17.73], [0.379, 5.863, 18.328], [2.956, 9.701, 18.353], [5.541, 2.01, 18.345], [0.583, 10.039, 19.115], [3.162, 2.311, 19.094], [5.734, 6.164, 19.05], [5.344, 9.406, 19.066], [0.174, 1.684, 19.125], [2.755, 5.55, 19.062], [1.668, 7.782, 19.742], [4.253, 0.057, 19.721], [6.83, 3.931, 19.713], [6.61, 11.353, 20.523], [1.465, 3.615, 20.536], [4.046, 7.468, 20.509], [7.032, 8.095, 20.506], [1.887, 0.378, 20.538], [4.457, 4.259, 20.526], [2.965, 9.722, 21.078], [5.55, 2.011, 21.106], [0.362, 5.848, 21.098], [0.176, 1.672, 21.913], [2.72, 5.53, 21.921], [5.338, 9.396, 21.866], [0.584, 10.058, 21.878], [3.201, 2.335, 21.934], [5.739, 6.186, 21.897], [1.67, 7.793, 22.574], [4.25, 0.057, 22.577], [6.828, 3.932, 22.639]]}}, {"contact_face": "(10-10)", "contact_strains_percent": [0.5, -5.0], "area_angstrom2": 89.8, "formula": "Al48Ge58P52V35", "electron_barrier_eV": 0.61, "hole_barrier_eV": 1.65, "interface_energy_J_per_m2": 1.25, "rough_electron_barriers_at_the_semiconductors_upper_and_lower_faces_from_the_field_in_its_middle_eV": [0.71, 0.51], "depth_of_the_deepest_atom_whose_bonding_differs_from_the_bulks_angstrom": 4.1, "k_mesh": [4, 2, 1], "largest_force_eV_per_angstrom": 0.089, "relaxation_settled": true, "thickest_mixed_layer_angstrom": 0.3, "contact_atoms": 93, "contact_atoms_over_3.6_angstrom_from_the_semiconductors": 59, "structure_from_the_learned_potential": {"lattice_angstrom": [[7.738, 0.0, 0.0], [0.0, 11.608, 0.0], [0.095, 5.667, 37.516]], "species": ["V", "V", "V", "Ge", "Ge", "Ge", "Ge", "Ge", "Ge", "Ge", "Ge", "V", "V", "V", "V", "V", "V", "Ge", "Ge", "P", "P", "P", "P", "P", "Ge", "V", "Al", "Al", "Al", "Al", "Al", "Al", "P", "P", "P", "P", "P", "P", "Al", "Al", "Al", "Al", "Al", "Al", "P", "P", "P", "P", "P", "P", "Al", "Al", "Al", "Al", "Al", "Al", "P", "P", "P", "P", "P", "P", "Al", "Al", "Al", "Al", "Al", "Al", "P", "P", "P", "P", "P", "P", "Al", "Al", "Al", "Al", "Al", "Al", "P", "P", "P", "P", "P", "P", "Al", "Al", "Al", "Al", "Al", "Al", "P", "P", "P", "P", "P", "P", "Al", "Al", "Al", "Al", "Al", "Al", "P", "P", "P", "P", "P", "P", "Al", "Al", "Al", "Al", "Al", "Al", "P", "P", "P", "P", "P", "Ge", "V", "Ge", "V", "V", "V", "Ge", "V", "V", "V", "Ge", "Ge", "Ge", "Ge", "Ge", "Ge", "Ge", "Ge", "V", "V", "V", "Ge", "Ge", "Ge", "Ge", "Ge", "Ge", "Ge", "Ge", "Ge", "V", "V", "V", "V", "V", "V", "Ge", "Ge", "Ge", "Ge", "Ge", "Ge", "Ge", "Ge", "Ge", "V", "V", "V", "Ge", "Ge", "Ge", "Ge", "Ge", "Ge", "Ge", "Ge", "Ge", "V", "V", "V", "V", "V", "V", "Ge", "Ge", "Ge", "Ge", "Ge", "Ge", "Ge", "Ge", "Ge"], "cartesian_positions_angstrom": [[4.506, 11.511, -14.067], [1.854, 3.843, -14.05], [7.039, 7.65, -13.992], [0.36, 9.904, -13.461], [3.409, 9.288, -13.46], [5.946, 5.479, -13.154], [5.418, 2.088, -13.087], [2.989, 6.025, -13.144], [1.355, 1.716, -12.681], [0.649, 5.705, -12.644], [5.756, 9.659, -12.662], [7.239, 3.498, -12.025], [6.991, 0.182, -12.003], [4.61, 7.498, -11.996], [1.687, 8.229, -12.031], [2.052, 10.87, -11.991], [4.299, 4.086, -11.945], [4.377, 0.208, -11.405], [7.024, 7.666, -11.216], [3.576, 9.337, -10.525], [0.187, 9.937, -10.485], [3.836, 2.313, -10.301], [7.501, 1.897, -10.259], [4.091, 5.796, -10.252], [0.155, 5.362, -10.198], [5.805, 3.864, -10.151], [5.731, 9.703, -9.256], [1.833, 1.987, -8.995], [2.159, 5.765, -8.878], [1.916, 9.654, -8.87], [5.657, 1.793, -8.73], [5.862, 5.957, -8.703], [1.946, 0.037, -7.587], [5.755, 11.445, -7.551], [5.827, 7.932, -7.551], [1.928, 7.712, -7.526], [5.807, 3.864, -7.477], [1.954, 3.844, -7.514], [3.835, -0.011, -6.151], [3.859, 3.859, -6.134], [3.871, 7.759, -6.158], [0.006, -0.01, -6.183], [0.026, 3.87, -6.145], [0.01, 7.749, -6.144], [3.869, 1.935, -4.788], [3.869, 5.804, -4.788], [3.869, 9.673, -4.788], [0.0, 1.935, -4.788], [0.0, 5.804, -4.788], [0.0, 9.673, -4.788], [5.804, 9.673, -3.42], [5.804, 1.935, -3.42], [5.804, 5.804, -3.42], [1.935, 9.673, -3.42], [1.935, 1.935, -3.42], [1.935, 5.804, -3.42], [5.804, 11.608, -2.052], [5.804, 3.869, -2.052], [5.804, 7.738, -2.052], [1.935, 11.608, -2.052], [1.935, 3.869, -2.052], [1.935, 7.738, -2.052], [0.0, 7.738, -0.684], [0.0, 0.0, -0.684], [0.0, 3.869, -0.684], [3.869, 7.738, -0.684], [3.869, 0.0, -0.684], [3.869, 3.869, -0.684], [0.0, 9.673, 0.684], [0.0, 1.935, 0.684], [0.0, 5.804, 0.684], [3.869, 9.673, 0.684], [3.869, 1.935, 0.684], [3.869, 5.804, 0.684], [1.935, 5.804, 2.052], [1.935, 9.673, 2.052], [1.935, 1.935, 2.052], [5.804, 5.804, 2.052], [5.804, 9.673, 2.052], [5.804, 1.935, 2.052], [1.935, 7.738, 3.42], [1.935, 11.608, 3.42], [1.935, 3.869, 3.42], [5.804, 7.738, 3.42], [5.804, 11.608, 3.42], [5.804, 3.869, 3.42], [3.869, 3.869, 4.788], [3.869, 7.738, 4.788], [3.869, 0.0, 4.788], [7.738, 3.869, 4.788], [7.738, 7.738, 4.788], [7.738, 0.0, 4.788], [3.894, 5.804, 6.126], [3.853, 9.677, 6.164], [3.849, 1.932, 6.178], [7.766, 5.806, 6.186], [7.723, 9.657, 6.173], [7.742, 1.943, 6.164], [5.803, 1.969, 7.507], [5.796, 5.784, 7.513], [5.78, 9.692, 7.531], [2.003, 5.861, 7.52], [1.924, 9.588, 7.534], [1.915, 1.931, 7.565], [5.742, 7.726, 8.838], [1.806, 11.51, 8.878], [2.045, 3.943, 8.866], [5.764, 0.066, 8.909], [5.813, 3.858, 8.949], [2.088, 7.722, 9.027], [7.721, 7.601, 10.08], [3.764, 0.004, 10.156], [0.084, 4.121, 10.18], [7.641, 0.02, 10.339], [3.926, 3.875, 10.417], [4.076, 7.522, 10.571], [0.718, 2.149, 11.373], [2.935, 1.842, 11.442], [7.419, 9.411, 11.576], [4.206, 9.844, 11.656], [7.053, 5.931, 11.666], [2.413, 5.54, 11.783], [4.806, 5.678, 12.611], [1.85, 9.587, 12.671], [5.731, 8.098, 13.007], [0.54, 4.156, 13.008], [5.97, 10.79, 13.083], [0.42, 0.396, 13.125], [0.833, 7.224, 13.151], [3.477, 3.419, 13.149], [3.095, 0.044, 13.152], [5.943, 3.472, 13.384], [3.34, 7.471, 13.702], [4.904, 1.368, 14.098], [6.84, 5.902, 14.359], [1.743, 2.062, 14.366], [2.241, 5.297, 14.43], [7.433, 9.279, 14.497], [4.338, 9.713, 14.542], [7.116, 1.761, 15.223], [4.564, 5.609, 15.265], [2.014, 9.395, 15.271], [3.069, 0.14, 15.752], [5.706, 7.849, 15.87], [0.476, 3.99, 15.788], [6.041, 11.148, 15.833], [0.873, 7.198, 15.836], [3.497, 3.313, 15.799], [5.848, 3.636, 16.497], [0.712, 11.397, 16.491], [3.281, 7.515, 16.55], [4.742, 1.393, 17.261], [7.349, 9.149, 17.26], [2.166, 5.259, 17.231], [1.789, 2.051, 17.222], [4.38, 9.786, 17.256], [6.933, 5.906, 17.238], [7.141, 1.719, 17.951], [1.989, 9.453, 17.972], [4.561, 5.586, 17.978], [3.481, 3.348, 18.583], [6.062, 11.086, 18.606], [0.886, 7.216, 18.614], [3.052, 0.083, 18.582], [5.651, 7.833, 18.624], [0.474, 3.961, 18.58], [5.85, 3.656, 19.343], [0.687, 11.393, 19.344], [3.272, 7.527, 19.356], [1.778, 2.022, 19.995], [4.363, 9.753, 20.042], [6.942, 5.877, 20.038], [4.748, 1.409, 20.004], [7.338, 9.164, 20.049], [2.188, 5.286, 19.999], [4.552, 5.608, 20.75], [7.133, 1.719, 20.743], [1.993, 9.45, 20.752], [3.468, 3.339, 21.366], [6.027, 11.085, 21.389], [0.901, 7.212, 21.319], [0.518, 3.958, 21.355], [3.065, 0.095, 21.411], [5.638, 7.828, 21.375], [5.888, 3.722, 22.147], [0.644, 11.339, 22.16], [3.253, 7.552, 22.325], [2.175, 5.333, 22.79], [4.766, 1.403, 22.769], [7.336, 8.97, 22.855], [1.775, 1.987, 22.744], [4.38, 9.782, 22.854], [7.042, 6.071, 22.885]]}, "structure_relaxed_in_r2scan": {"lattice_angstrom": [[7.738, 0.0, 0.0], [0.0, 11.608, 0.0], [0.062, 5.653, 37.54]], "species": ["V", "V", "V", "Ge", "Ge", "Ge", "Ge", "Ge", "Ge", "Ge", "Ge", "V", "V", "V", "V", "V", "V", "Ge", "Ge", "P", "P", "P", "P", "P", "Ge", "V", "Al", "Al", "Al", "Al", "Al", "Al", "P", "P", "P", "P", "P", "P", "Al", "Al", "Al", "Al", "Al", "Al", "P", "P", "P", "P", "P", "P", "Al", "Al", "Al", "Al", "Al", "Al", "P", "P", "P", "P", "P", "P", "Al", "Al", "Al", "Al", "Al", "Al", "P", "P", "P", "P", "P", "P", "Al", "Al", "Al", "Al", "Al", "Al", "P", "P", "P", "P", "P", "P", "Al", "Al", "Al", "Al", "Al", "Al", "P", "P", "P", "P", "P", "P", "Al", "Al", "Al", "Al", "Al", "Al", "P", "P", "P", "P", "P", "P", "Al", "Al", "Al", "Al", "Al", "Al", "P", "P", "P", "P", "P", "Ge", "V", "Ge", "V", "V", "V", "Ge", "V", "V", "V", "Ge", "Ge", "Ge", "Ge", "Ge", "Ge", "Ge", "Ge", "V", "V", "V", "Ge", "Ge", "Ge", "Ge", "Ge", "Ge", "Ge", "Ge", "Ge", "V", "V", "V", "V", "V", "V", "Ge", "Ge", "Ge", "Ge", "Ge", "Ge", "Ge", "Ge", "Ge", "V", "V", "V", "Ge", "Ge", "Ge", "Ge", "Ge", "Ge", "Ge", "Ge", "Ge", "V", "V", "V", "V", "V", "V", "Ge", "Ge", "Ge", "Ge", "Ge", "Ge", "Ge", "Ge", "Ge"], "cartesian_positions_angstrom": [[4.534, 11.542, -14.099], [1.903, 3.886, -14.064], [7.068, 7.662, -14.015], [0.371, 9.9, -13.465], [3.443, 9.326, -13.449], [5.962, 5.462, -13.166], [5.45, 2.136, -13.105], [3.006, 6.082, -13.214], [1.319, 1.659, -12.887], [0.675, 5.739, -12.67], [5.776, 9.669, -12.676], [7.33, 3.511, -12.031], [7.011, 0.2, -11.983], [4.64, 7.494, -12.003], [1.743, 8.243, -12.024], [2.032, 10.875, -11.975], [4.24, 4.09, -11.955], [4.399, 0.189, -11.439], [7.052, 7.672, -11.238], [3.606, 9.348, -10.486], [0.174, 9.935, -10.469], [3.792, 2.287, -10.351], [7.518, 1.922, -10.256], [4.091, 5.802, -10.26], [0.132, 5.382, -10.2], [5.782, 3.876, -10.2], [5.732, 9.708, -9.246], [1.821, 1.996, -8.973], [2.154, 5.766, -8.879], [1.916, 9.649, -8.871], [5.642, 1.773, -8.78], [5.857, 5.955, -8.704], [1.931, 0.033, -7.583], [5.746, 11.456, -7.548], [5.827, 7.927, -7.545], [1.934, 7.714, -7.52], [5.796, 3.85, -7.504], [1.956, 3.85, -7.504], [3.826, -0.008, -6.156], [3.868, 3.858, -6.14], [3.874, 7.755, -6.163], [-0.004, -0.006, -6.188], [0.013, 3.869, -6.158], [0.012, 7.746, -6.15], [3.869, 1.935, -4.788], [3.869, 5.804, -4.788], [3.869, 9.673, -4.788], [0.0, 1.935, -4.788], [0.0, 5.804, -4.788], [0.0, 9.673, -4.788], [5.804, 9.673, -3.42], [5.804, 1.935, -3.42], [5.804, 5.804, -3.42], [1.935, 9.673, -3.42], [1.935, 1.935, -3.42], [1.935, 5.804, -3.42], [5.804, 11.608, -2.052], [5.804, 3.869, -2.052], [5.804, 7.738, -2.052], [1.935, 11.608, -2.052], [1.935, 3.869, -2.052], [1.935, 7.738, -2.052], [0.0, 7.738, -0.684], [0.0, 0.0, -0.684], [0.0, 3.869, -0.684], [3.869, 7.738, -0.684], [3.869, 0.0, -0.684], [3.869, 3.869, -0.684], [0.0, 9.673, 0.684], [0.0, 1.935, 0.684], [0.0, 5.804, 0.684], [3.869, 9.673, 0.684], [3.869, 1.935, 0.684], [3.869, 5.804, 0.684], [1.935, 5.804, 2.052], [1.935, 9.673, 2.052], [1.935, 1.935, 2.052], [5.804, 5.804, 2.052], [5.804, 9.673, 2.052], [5.804, 1.935, 2.052], [1.935, 7.738, 3.42], [1.935, 11.608, 3.42], [1.935, 3.869, 3.42], [5.804, 7.738, 3.42], [5.804, 11.608, 3.42], [5.804, 3.869, 3.42], [3.869, 3.869, 4.788], [3.869, 7.738, 4.788], [3.869, 0.0, 4.788], [7.738, 3.869, 4.788], [7.738, 7.738, 4.788], [7.738, 0.0, 4.788], [3.89, 5.802, 6.13], [3.852, 9.673, 6.15], [3.858, 1.931, 6.16], [7.763, 5.804, 6.181], [7.726, 9.658, 6.164], [7.743, 1.94, 6.156], [5.804, 1.957, 7.506], [5.797, 5.772, 7.523], [5.778, 9.67, 7.522], [1.994, 5.848, 7.533], [1.928, 9.575, 7.533], [1.927, 1.933, 7.548], [5.743, 7.716, 8.836], [1.838, 11.518, 8.842], [2.046, 3.92, 8.866], [5.771, 0.041, 8.881], [5.81, 3.835, 8.943], [2.08, 7.709, 9.022], [7.718, 7.598, 10.099], [3.785, -0.014, 10.151], [0.088, 4.051, 10.184], [7.676, 0.001, 10.28], [3.928, 3.843, 10.421], [4.073, 7.536, 10.572], [0.708, 2.061, 11.395], [2.935, 1.814, 11.422], [7.435, 9.468, 11.539], [4.18, 9.818, 11.655], [7.083, 5.876, 11.623], [2.44, 5.551, 11.826], [4.83, 5.643, 12.564], [1.851, 9.604, 12.676], [5.749, 8.134, 12.985], [0.583, 4.1, 12.993], [5.918, 10.802, 13.058], [0.412, 0.329, 13.275], [0.813, 7.228, 13.123], [3.449, 3.449, 13.151], [3.108, 0.062, 13.164], [5.96, 3.499, 13.514], [3.343, 7.462, 13.704], [4.882, 1.385, 14.157], [6.872, 5.897, 14.367], [1.732, 2.07, 14.391], [2.209, 5.329, 14.463], [7.431, 9.33, 14.486], [4.331, 9.704, 14.543], [7.108, 1.79, 15.287], [4.551, 5.609, 15.225], [2.006, 9.441, 15.296], [3.069, 0.178, 15.767], [5.702, 7.87, 15.851], [0.49, 4.017, 15.836], [6.024, 11.153, 15.85], [0.858, 7.241, 15.834], [3.488, 3.322, 15.808], [5.842, 3.678, 16.511], [0.694, 11.413, 16.507], [3.275, 7.533, 16.548], [4.74, 1.425, 17.255], [7.342, 9.174, 17.263], [2.184, 5.286, 17.251], [1.774, 2.063, 17.211], [4.37, 9.797, 17.239], [6.935, 5.926, 17.224], [7.133, 1.744, 17.989], [1.981, 9.477, 17.993], [4.564, 5.604, 18.001], [3.475, 3.365, 18.598], [6.054, 11.101, 18.631], [0.892, 7.233, 18.624], [3.054, 0.109, 18.602], [5.651, 7.846, 18.629], [0.472, 3.991, 18.616], [5.845, 3.668, 19.38], [0.689, 11.41, 19.36], [3.275, 7.545, 19.4], [1.778, 2.051, 20.013], [4.36, 9.78, 20.05], [6.943, 5.914, 20.063], [4.741, 1.421, 20.02], [7.337, 9.167, 20.062], [2.188, 5.296, 20.021], [4.552, 5.623, 20.757], [7.131, 1.73, 20.748], [1.99, 9.468, 20.763], [3.474, 3.368, 21.386], [6.018, 11.105, 21.421], [0.912, 7.245, 21.374], [0.513, 3.968, 21.373], [3.072, 0.091, 21.438], [5.637, 7.838, 21.411], [5.885, 3.73, 22.161], [0.647, 11.367, 22.166], [3.261, 7.556, 22.316], [2.166, 5.338, 22.818], [4.767, 1.411, 22.798], [7.308, 9.036, 22.884], [1.783, 2.013, 22.762], [4.386, 9.772, 22.857], [7.036, 6.088, 22.928]]}}], "notes_on_the_results": {"notes": ["in cells 1 and 2 the two interfaces together are rich in the semiconductor's anions, as the search could choose among a face's endings and add atoms; a real contact with fewer to draw on could have another barrier", "the search could add or remove atoms at the chemical potentials given, as if from a reservoir, and the interface energy includes what that gained; had the two crystals been their only source, with pure elements left over, the same cells would give 1.65 J/m², or less if those elements reacted in turn"]}, "run_times": ["structure search with the learned potential PET-MAD, 3 runs (192 to 193 atoms): 955 to 1,473 s each on 16 vCPUs (AMD EPYC).", "r²SCAN relaxation in our DFT code, 2 runs (192 to 193 atoms): 293 to 372 s each on 16 vCPUs (AMD EPYC, Intel Xeon).", "r²SCAN single point in our DFT code (192 atoms): 937 s on 16 vCPUs (AMD EPYC).", "r²SCAN single point in our DFT code (193 atoms): 146 s on 16 vCPUs (AMD EPYC)."]}